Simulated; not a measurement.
{"material": "ScIn₃ on ZnTe(001)", "family": "metallic compounds on III–V and II–VI semiconductors", "design": {"semiconductor": "ZnTe", "face": "(001)", "contact": "ScIn3"}, "name": "ScIn₃ on ZnTe(001)", "semiconductor": "ZnTe", "semiconductor_face": "(001)", "contact": "ScIn3", "contact_structure": "relaxed from COD 1539387", "contact_space_group": "Pm-3m", "spin": "none, so any magnetic order is left out", "terminating_element": null, "segregated_element": null, "method": "Periodic cells of alternating semiconductor and contact, each with two interfaces and its own orientation of the contact, which takes the strain. The learned potential PET-MAD chose each cell's endings and arrangement. Our DFT code then relaxed all but the semiconductor's middle in r²SCAN (PAW, 480 eV). A barrier joins r²SCAN's Fermi level to the bulk's HSE06 band edges through the electrostatic potential in that middle, with spin–orbit coupling in the valence edge. It and the interface energy are means of the cell's two interfaces. The interface energy is against the bulk semiconductor and the strained contact, whose strain energy is the learned potential's, at the chemical potentials given, which are in the middle of any range that is left free, and against the pure element for any added atoms. That with no reservoir has each cell at the potentials that favour it least, of those that the two crystals allow. A relaxation has settled once its forces are under 0.12 eV/Å and the next step promises under 0.03 eV, or once they are under 0.35 eV/Å and two steps have gained under 0.03 eV.", "check_against_measurements": {"summary": "This method failed its comparison with measurements on such contacts. Against 47 published barriers of cleanly laid contacts on III–V crystals, nearly all pure metals and two on an antimony-covered face, it was 0.30 eV off (root mean square), and 0.19 eV too low on average. The difference between two contacts on one crystal was 0.22 eV off, which is worse than the 0.17 eV of predicting none, though the difference between two semiconductors under one metal did beat that. These compounds, the ordered alloys and interface energies are unchecked. So these values are this method's, and aren't known to be a real contact's.", "properties": {}}, "notes": ["every interface is clean and at 0 K; the search lets the outer 3 to 4 Å of each crystal mix, which for a reactive metal can take up most or all of the contact, as that may be only 11 Å thick", "the search is short and can miss the lowest arrangement, and the barriers have no image lowering or band bending", "the k-mesh is shifted to leave out the zone's centre, so states at a band's very edge aren't sampled; a negative barrier means that the Fermi level lies in the band, and its size is rough", "VASP supplied the band edges' small steps from the k-mesh to the true extrema, and the spin–orbit shift", "the comparison with measurements above has no II–VI crystal; in a separate one, electron barriers on ZnS, ZnTe and CdTe were nearly 0.4 eV too low"], "caution": "Some of these results are doubtful; see the notes after them.", "electron_barrier_eV": 0.66, "hole_barrier_eV": 1.3, "hse06_band_gap_eV": 1.96, "interface_energy_J_per_m2": 0.1, "interface_energy_with_no_reservoir_J_per_m2": 0.8, "values_are": "means over the cells", "cells_without_a_result": 0, "barrier_standard_error_eV": 0.12, "barrier_standard_error_is": "from these cells' scatter", "chemical_potentials_against_the_elements_eV": {"Zn": -0.57, "Te": -0.57, "Sc": -0.81, "In": -0.27}, "cells": [{"contact_face": "(100)", "contact_strains_percent": [-3.7, -3.7], "area_angstrom2": 37.4, "formula": "In16Sc8Te16Zn14", "electron_barrier_eV": 0.78, "hole_barrier_eV": 1.18, "interface_energy_J_per_m2": -0.05, "k_mesh": [4, 4, 1], "largest_force_eV_per_angstrom": 0.065, "relaxation_settled": true, "thickest_mixed_layer_angstrom": 0.0, "contact_atoms": 24, "contact_atoms_over_3.6_angstrom_from_the_semiconductors": 20, "structure_from_the_learned_potential": {"lattice_angstrom": [[4.324, 4.324, 0.0], [-4.324, 4.324, 0.0], [-0.185, 0.192, 38.885]], "species": ["In", "In", "In", "In", "Sc", "Sc", "Te", "Te", "Zn", "Zn", "Te", "Te", "Zn", "Zn", "Te", "Te", "Zn", "Zn", "Te", "Te", "Zn", "Zn", "Te", "Te", "Zn", "Zn", "Te", "Te", "Zn", "Zn", "Te", "Te", "Zn", "Zn", "Te", "Te", "Sc", "Sc", "In", "In", "In", "In", "Sc", "Sc", "In", "In", "In", "In", "In", "In", "Sc", "Sc", "In", "In"], "cartesian_positions_angstrom": [[-1.981, 4.317, -14.063], [2.343, 4.317, -14.063], [0.182, 6.479, -13.932], [0.182, 2.155, -13.931], [-1.981, 2.159, -11.882], [-1.98, 6.483, -11.882], [-2.171, 4.322, -9.978], [2.152, 4.322, -9.978], [-0.012, 4.325, -8.396], [4.312, 4.325, -8.396], [0.001, 2.163, -6.89], [0.001, 6.486, -6.89], [2.162, 6.486, -5.35], [2.162, 2.162, -5.35], [-2.162, 4.324, -3.822], [2.162, 4.324, -3.822], [4.324, 4.324, -2.293], [0.0, 4.324, -2.293], [0.0, 2.162, -0.764], [0.0, 6.486, -0.764], [2.162, 6.486, 0.764], [2.162, 2.162, 0.764], [-2.162, 4.324, 2.293], [2.162, 4.324, 2.293], [4.324, 4.324, 3.822], [0.0, 4.324, 3.822], [0.0, 2.162, 5.35], [0.0, 6.486, 5.35], [2.162, 6.484, 6.863], [2.162, 2.16, 6.863], [-2.163, 4.322, 8.405], [2.159, 4.322, 8.405], [-0.003, 8.628, 9.908], [-0.003, 4.304, 9.909], [-0.008, 2.145, 11.485], [-0.009, 6.469, 11.486], [2.153, 2.345, 13.391], [-2.17, 2.344, 13.391], [-2.163, 4.508, 15.443], [2.156, 4.508, 15.444], [-0.006, 2.344, 15.573], [-0.006, 6.673, 15.573], [2.161, 2.346, 17.928], [-2.162, 2.346, 17.928], [-0.001, 0.186, 17.83], [-0.002, 4.51, 17.828], [2.16, 4.507, 20.183], [-2.165, 4.507, 20.184], [-0.003, 6.669, 20.213], [-0.003, 2.347, 20.213], [2.163, 2.347, 22.465], [-2.161, 2.347, 22.465], [-0.002, 0.187, 22.573], [-0.002, 4.51, 22.573]]}, "structure_relaxed_in_r2scan": {"lattice_angstrom": [[4.324, 4.324, 0.0], [-4.324, 4.324, 0.0], [-0.156, 0.183, 38.7]], "species": ["In", "In", "In", "In", "Sc", "Sc", "Te", "Te", "Zn", "Zn", "Te", "Te", "Zn", "Zn", "Te", "Te", "Zn", "Zn", "Te", "Te", "Zn", "Zn", "Te", "Te", "Zn", "Zn", "Te", "Te", "Zn", "Zn", "Te", "Te", "Zn", "Zn", "Te", "Te", "Sc", "Sc", "In", "In", "In", "In", "Sc", "Sc", "In", "In", "In", "In", "In", "In", "Sc", "Sc", "In", "In"], "cartesian_positions_angstrom": [[-2.01, 4.32, -14.032], [2.313, 4.32, -14.032], [0.145, 6.482, -13.875], [0.145, 2.158, -13.875], [-2.031, 2.158, -11.904], [-2.031, 6.482, -11.904], [-2.144, 4.321, -9.955], [2.18, 4.321, -9.955], [0.008, 4.323, -8.409], [4.332, 4.323, -8.409], [0.005, 2.162, -6.878], [0.005, 6.485, -6.878], [2.162, 6.486, -5.35], [2.162, 2.162, -5.35], [-2.162, 4.324, -3.822], [2.162, 4.324, -3.822], [4.324, 4.324, -2.293], [0.0, 4.324, -2.293], [0.0, 2.162, -0.764], [0.0, 6.486, -0.764], [2.162, 6.486, 0.764], [2.162, 2.162, 0.764], [-2.162, 4.324, 2.293], [2.162, 4.324, 2.293], [4.324, 4.324, 3.822], [0.0, 4.324, 3.822], [0.0, 2.162, 5.35], [0.0, 6.486, 5.35], [2.162, 6.491, 6.887], [2.162, 2.167, 6.887], [-2.162, 4.331, 8.417], [2.161, 4.331, 8.417], [-0.001, 8.652, 9.955], [-0.001, 4.328, 9.955], [-0.002, 2.177, 11.51], [-0.002, 6.501, 11.51], [2.16, 2.301, 13.47], [-2.164, 2.301, 13.47], [-2.163, 4.48, 15.449], [2.159, 4.48, 15.449], [-0.002, 2.326, 15.61], [-0.002, 6.652, 15.61], [2.159, 2.333, 17.93], [-2.165, 2.333, 17.93], [-0.003, 0.172, 17.768], [-0.003, 4.496, 17.768], [2.159, 4.5, 20.14], [-2.165, 4.5, 20.14], [-0.004, 6.662, 20.159], [-0.004, 2.339, 20.159], [2.157, 2.34, 22.365], [-2.166, 2.34, 22.365], [-0.004, 0.179, 22.524], [-0.004, 4.503, 22.524]]}}, {"contact_face": "(100)", "contact_strains_percent": [-3.7, -3.7], "area_angstrom2": 93.5, "formula": "In50Sc23Te40Zn35", "electron_barrier_eV": 0.54, "hole_barrier_eV": 1.41, "interface_energy_J_per_m2": 0.26, "rough_electron_barriers_at_the_semiconductors_upper_and_lower_faces_from_the_field_in_its_middle_eV": [0.75, 0.34], "k_mesh": [4, 4, 1], "largest_force_eV_per_angstrom": 0.117, "relaxation_settled": true, "thickest_mixed_layer_angstrom": 0.0, "contact_atoms": 73, "contact_atoms_over_3.6_angstrom_from_the_semiconductors": 52, "structure_from_the_learned_potential": {"lattice_angstrom": [[4.324, 8.647, 0.0], [-8.647, 4.324, 0.0], [2.049, 3.491, 40.974]], "species": ["In", "In", "In", "In", "In", "In", "In", "In", "In", "In", "In", "Sc", "Sc", "In", "Sc", "In", "In", "Sc", "In", "Sc", "Sc", "Te", "Sc", "Te", "Te", "Te", "Te", "Zn", "Zn", "Zn", "Zn", "Zn", "Te", "Te", "Te", "Te", "Te", "Zn", "Zn", "Zn", "Zn", "Zn", "Te", "Te", "Te", "Te", "Te", "Zn", "Zn", "Zn", "Zn", "Zn", "Te", "Te", "Te", "Te", "Te", "Zn", "Zn", "Zn", "Zn", "Zn", "Te", "Te", "Te", "Te", "Te", "Zn", "Zn", "Zn", "Zn", "Zn", "Te", "Te", "Te", "Te", "Te", "Zn", "Zn", "Zn", "Zn", "Zn", "Te", "Te", "Te", "Te", "Te", "Zn", "Zn", "Zn", "Zn", "Zn", "Te", "Te", "Te", "Te", "Sc", "Te", "Sc", "In", "In", "Sc", "Sc", "In", "In", "In", "Sc", "Sc", "In", "In", "In", "In", "In", "In", "In", "In", "In", "In", "Sc", "Sc", "Sc", "Sc", "Sc", "In", "In", "In", "In", "In", "In", "In", "In", "In", "In", "In", "In", "In", "In", "In", "Sc", "Sc", "Sc", "Sc", "Sc", "In", "In", "In", "In", "In"], "cartesian_positions_angstrom": [[-4.656, 6.447, -15.25], [-2.039, 3.009, -15.192], [0.968, 2.562, -15.172], [-5.115, 3.452, -15.162], [-4.207, 9.489, -15.159], [-1.605, 6.02, -15.173], [-1.212, 9.055, -15.136], [1.418, 5.597, -15.147], [1.856, 8.598, -15.122], [-3.778, 12.495, -15.096], [0.471, 10.401, -12.98], [-3.28, 4.687, -12.942], [-5.965, 8.186, -12.935], [-2.998, 7.661, -12.854], [-0.815, 1.266, -12.86], [-6.341, 5.216, -12.75], [-0.288, 4.312, -12.769], [0.13, 7.374, -12.851], [3.193, 6.843, -12.719], [-2.476, 10.749, -12.699], [-4.539, 6.424, -10.395], [2.165, 8.742, -10.105], [-4.245, 2.207, -10.14], [-2.076, 8.75, -10.052], [-2.363, 4.434, -9.991], [-6.412, 8.619, -10.035], [-6.468, 4.182, -9.807], [0.016, 4.258, -8.554], [-4.273, 8.857, -8.495], [4.221, 8.65, -8.412], [0.053, 8.448, -8.462], [-4.347, 4.356, -8.143], [0.02, 10.71, -6.893], [-4.323, 6.615, -6.899], [-4.328, 10.855, -6.861], [-0.017, 2.177, -6.93], [0.004, 6.383, -6.928], [2.162, 6.486, -5.35], [-2.162, 2.162, -5.35], [-2.162, 6.486, -5.35], [-2.162, 10.809, -5.35], [-6.486, 6.486, -5.35], [2.162, 8.647, -3.822], [-2.162, 4.324, -3.822], [-2.162, 8.647, -3.822], [-6.486, 4.324, -3.822], [-6.486, 8.647, -3.822], [-4.324, 8.647, -2.293], [0.0, 0.0, -2.293], [0.0, 4.324, -2.293], [0.0, 8.647, -2.293], [-4.324, 4.324, -2.293], [-4.324, 10.809, -0.764], [0.0, 2.162, -0.764], [0.0, 6.486, -0.764], [0.0, 10.809, -0.764], [-4.324, 6.486, -0.764], [-2.162, 6.486, 0.764], [-2.162, 10.809, 0.764], [-6.486, 6.486, 0.764], [2.162, 6.486, 0.764], [-2.162, 2.162, 0.764], [-2.162, 8.647, 2.293], [-6.486, 4.324, 2.293], [-6.486, 8.647, 2.293], [2.162, 8.647, 2.293], [-2.162, 4.324, 2.293], [0.0, 4.324, 3.822], [0.0, 8.647, 3.822], [-4.324, 4.324, 3.822], [-4.324, 8.647, 3.822], [-8.647, 4.324, 3.822], [0.0, 6.486, 5.35], [0.0, 10.809, 5.35], [-4.324, 6.486, 5.35], [-4.324, 10.809, 5.35], [0.0, 2.162, 5.35], [-6.482, 6.525, 6.903], [2.165, 6.422, 6.844], [-2.162, 2.159, 6.824], [-2.165, 6.546, 6.845], [-2.164, 10.766, 6.903], [2.056, 8.619, 8.297], [-2.059, 4.347, 8.295], [-6.484, 4.321, 8.45], [2.16, 4.346, 8.488], [-2.162, 8.621, 8.49], [4.111, 8.668, 9.809], [-4.108, 4.3, 9.818], [-0.036, 4.396, 9.989], [-4.325, 8.648, 10.036], [0.032, 8.564, 9.994], [-0.197, 2.16, 11.389], [-4.136, 2.157, 11.391], [-4.27, 10.949, 11.455], [-4.382, 6.347, 11.456], [-6.49, 4.323, 11.614], [-0.004, 6.478, 11.682], [-2.169, 2.169, 13.795], [-1.825, 5.118, 14.025], [1.802, 7.864, 14.028], [-1.3, 8.172, 14.09], [1.275, 4.809, 14.09], [-4.335, 8.652, 14.139], [-5.295, 2.659, 14.134], [-7.697, 6.0, 14.137], [-4.763, 5.662, 14.288], [-3.902, 11.646, 14.288], [-0.01, 6.49, 16.335], [0.44, 9.513, 16.341], [-0.464, 3.471, 16.348], [-3.463, 3.845, 16.443], [-0.881, 0.49, 16.442], [-3.016, 6.893, 16.461], [2.995, 6.087, 16.46], [-2.607, 9.918, 16.495], [-6.06, 7.386, 16.499], [-6.496, 4.33, 16.591], [-2.166, 2.168, 18.792], [-4.748, 5.622, 18.856], [1.279, 4.786, 18.773], [-1.292, 8.191, 18.766], [-3.906, 11.676, 18.846], [1.713, 7.802, 18.782], [-5.182, 2.572, 18.794], [0.845, 1.761, 18.795], [-1.728, 5.176, 18.793], [-4.332, 8.647, 18.83], [0.429, 9.512, 21.124], [-6.488, 4.331, 21.136], [-0.439, 3.468, 21.148], [-3.028, 6.915, 21.14], [3.007, 6.058, 21.123], [-0.873, 0.448, 21.128], [-3.456, 3.888, 21.146], [-6.066, 7.359, 21.141], [-0.006, 6.483, 21.123], [-2.596, 9.941, 21.127], [-2.158, 2.174, 23.491], [-4.751, 5.619, 23.473], [1.284, 4.758, 23.48], [-1.293, 8.203, 23.421], [-3.896, 11.686, 23.414], [1.738, 7.792, 23.449], [-5.195, 2.591, 23.464], [0.872, 1.734, 23.47], [-1.738, 5.189, 23.497], [-4.346, 8.651, 23.457]]}, "structure_relaxed_in_r2scan": {"lattice_angstrom": [[4.324, 8.647, 0.0], [-8.647, 4.324, 0.0], [2.064, 3.487, 40.972]], "species": ["In", "In", "In", "In", "In", "In", "In", "In", "In", "In", "In", "Sc", "Sc", "In", "Sc", "In", "In", "Sc", "In", "Sc", "Sc", "Te", "Sc", "Te", "Te", "Te", "Te", "Zn", "Zn", "Zn", "Zn", "Zn", "Te", "Te", "Te", "Te", "Te", "Zn", "Zn", "Zn", "Zn", "Zn", "Te", "Te", "Te", "Te", "Te", "Zn", "Zn", "Zn", "Zn", "Zn", "Te", "Te", "Te", "Te", "Te", "Zn", "Zn", "Zn", "Zn", "Zn", "Te", "Te", "Te", "Te", "Te", "Zn", "Zn", "Zn", "Zn", "Zn", "Te", "Te", "Te", "Te", "Te", "Zn", "Zn", "Zn", "Zn", "Zn", "Te", "Te", "Te", "Te", "Te", "Zn", "Zn", "Zn", "Zn", "Zn", "Te", "Te", "Te", "Te", "Sc", "Te", "Sc", "In", "In", "Sc", "Sc", "In", "In", "In", "Sc", "Sc", "In", "In", "In", "In", "In", "In", "In", "In", "In", "In", "Sc", "Sc", "Sc", "Sc", "Sc", "In", "In", "In", "In", "In", "In", "In", "In", "In", "In", "In", "In", "In", "In", "In", "Sc", "Sc", "Sc", "Sc", "Sc", "In", "In", "In", "In", "In"], "cartesian_positions_angstrom": [[-4.674, 6.452, -15.242], [-2.039, 2.993, -15.222], [0.972, 2.544, -15.21], [-5.122, 3.45, -15.169], [-4.22, 9.488, -15.139], [-1.631, 5.998, -15.213], [-1.246, 9.052, -15.158], [1.411, 5.571, -15.196], [1.854, 8.581, -15.164], [-3.774, 12.484, -15.117], [0.495, 10.342, -13.014], [-3.295, 4.661, -12.997], [-6.001, 8.197, -12.977], [-3.017, 7.656, -12.883], [-0.818, 1.264, -12.948], [-6.369, 5.216, -12.772], [-0.299, 4.275, -12.826], [0.087, 7.314, -13.0], [3.163, 6.86, -12.774], [-2.458, 10.75, -12.694], [-4.554, 6.4, -10.483], [2.208, 8.78, -10.061], [-4.224, 2.226, -10.229], [-2.087, 8.775, -10.052], [-2.358, 4.452, -10.033], [-6.404, 8.636, -10.05], [-6.465, 4.17, -9.787], [0.02, 4.271, -8.569], [-4.281, 8.844, -8.493], [4.243, 8.679, -8.366], [0.064, 8.501, -8.442], [-4.33, 4.345, -8.143], [0.021, 10.72, -6.836], [-4.321, 6.604, -6.874], [-4.332, 10.852, -6.839], [-0.01, 2.206, -6.893], [0.005, 6.405, -6.924], [2.162, 6.486, -5.35], [-2.162, 2.162, -5.35], [-2.162, 6.486, -5.35], [-2.162, 10.809, -5.35], [-6.486, 6.486, -5.35], [2.162, 8.647, -3.822], [-2.162, 4.324, -3.822], [-2.162, 8.647, -3.822], [-6.486, 4.324, -3.822], [-6.486, 8.647, -3.822], [-4.324, 8.647, -2.293], [0.0, 0.0, -2.293], [0.0, 4.324, -2.293], [0.0, 8.647, -2.293], [-4.324, 4.324, -2.293], [-4.324, 10.809, -0.764], [0.0, 2.162, -0.764], [0.0, 6.486, -0.764], [0.0, 10.809, -0.764], [-4.324, 6.486, -0.764], [-2.162, 6.486, 0.764], [-2.162, 10.809, 0.764], [-6.486, 6.486, 0.764], [2.162, 6.486, 0.764], [-2.162, 2.162, 0.764], [-2.162, 8.647, 2.293], [-6.486, 4.324, 2.293], [-6.486, 8.647, 2.293], [2.162, 8.647, 2.293], [-2.162, 4.324, 2.293], [0.0, 4.324, 3.822], [0.0, 8.647, 3.822], [-4.324, 4.324, 3.822], [-4.324, 8.647, 3.822], [-8.647, 4.324, 3.822], [0.0, 6.486, 5.35], [0.0, 10.809, 5.35], [-4.324, 6.486, 5.35], [-4.324, 10.809, 5.35], [0.0, 2.162, 5.35], [-6.481, 6.526, 6.918], [2.165, 6.415, 6.858], [-2.162, 2.158, 6.842], [-2.165, 6.551, 6.859], [-2.166, 10.764, 6.918], [2.08, 8.61, 8.283], [-2.078, 4.353, 8.282], [-6.482, 4.321, 8.418], [2.163, 4.342, 8.479], [-2.158, 8.623, 8.48], [4.136, 8.653, 9.813], [-4.131, 4.306, 9.816], [-0.05, 4.386, 9.987], [-4.322, 8.643, 10.033], [0.054, 8.573, 9.991], [-0.191, 2.15, 11.365], [-4.133, 2.161, 11.372], [-4.249, 10.928, 11.48], [-4.399, 6.356, 11.476], [-6.488, 4.323, 11.704], [0.002, 6.478, 11.619], [-2.156, 2.161, 13.854], [-1.811, 5.141, 14.068], [1.806, 7.831, 14.071], [-1.276, 8.168, 14.146], [1.274, 4.804, 14.149], [-4.324, 8.647, 14.194], [-5.264, 2.669, 14.173], [-7.705, 5.99, 14.166], [-4.763, 5.659, 14.347], [-3.887, 11.644, 14.346], [-0.004, 6.486, 16.374], [0.461, 9.529, 16.376], [-0.465, 3.448, 16.377], [-3.45, 3.864, 16.463], [-0.878, 0.466, 16.462], [-3.011, 6.902, 16.484], [3.008, 6.069, 16.479], [-2.591, 9.928, 16.506], [-6.059, 7.367, 16.512], [-6.486, 4.326, 16.585], [-2.163, 2.167, 18.84], [-4.759, 5.608, 18.888], [1.283, 4.767, 18.788], [-1.296, 8.204, 18.785], [-3.89, 11.686, 18.864], [1.724, 7.797, 18.779], [-5.175, 2.585, 18.806], [0.852, 1.741, 18.809], [-1.732, 5.178, 18.79], [-4.329, 8.645, 18.822], [0.432, 9.51, 21.116], [-6.485, 4.325, 21.153], [-0.433, 3.462, 21.143], [-3.023, 6.91, 21.13], [3.018, 6.057, 21.106], [-0.869, 0.439, 21.13], [-3.455, 3.886, 21.152], [-6.059, 7.349, 21.145], [0.001, 6.483, 21.099], [-2.596, 9.941, 21.117], [-2.157, 2.164, 23.477], [-4.749, 5.616, 23.464], [1.295, 4.752, 23.439], [-1.299, 8.21, 23.396], [-3.897, 11.669, 23.392], [1.737, 7.783, 23.426], [-5.198, 2.587, 23.447], [0.88, 1.718, 23.458], [-1.729, 5.19, 23.471], [-4.335, 8.645, 23.438]]}}], "notes_on_the_results": {"notes": ["in cells 1 and 2 the two interfaces together are rich in the semiconductor's anions, as the search could choose among a face's endings and add atoms; a real contact with fewer to draw on could have another barrier", "a negative interface energy may mean that the two crystals gain by reacting, or may come from where a free chemical potential was put in its range. The barrier is that of the arrangements found, and another search could give a different one", "the search could add or remove atoms at the chemical potentials given, as if from a reservoir, and the interface energy includes what that gained; had the two crystals been their only source, with pure elements left over, the same cells would give 0.80 J/m², or less if those elements reacted in turn", "the calculated gap is 0.2 to 0.4 eV narrower than the measured one"]}, "run_times": ["structure search with the learned potential PET-MAD, 2 runs (54 to 148 atoms): 295 to 781 s each on 16 vCPUs (AMD EPYC).", "r²SCAN relaxation in our DFT code, 2 runs (54 to 148 atoms): 43 to 358 s each on 16 vCPUs (AMD EPYC).", "r²SCAN single point in our DFT code (54 atoms): 104 s on 16 vCPUs (AMD EPYC).", "r²SCAN single point in our DFT code (148 atoms): 306 s on 60 vCPUs (Intel Xeon)."]}